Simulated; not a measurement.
{"series": "Selective deposition: a molecule's loss from a layer of SiMe₂(NMe₂)₂ [bis(dimethylamino)dimethylsilane] on amorphous Ta₂O₅ with 4.7 OH per nm², by each co-reactant", "what_changes": "the co-reactant", "about": "These values are gathered from the members' own records, and the series may have further members that aren't given here. A pair of members is compared in the methods that have both. The methods disagree on it if two put it in opposite orders, each by more than any stated margin, and it's otherwise too close to tell if one is within that margin. Signs are counted likewise. A percentage is null where the mean size is within the margin. Agreement between methods doesn't show that they're right.", "quantities": [{"quantity": "the energy of the fastest reaction's top, from the reactants, in eV", "methods_and_checks": ["Each member is the first loss from one small, full layer, of a molecule from its better-held half (or of the nearest pairs, for a disulfide). A molecule's going back as it came is left out of the losses by heat. Which sorts were searched depends on what lies near those molecules, such as a proton of the face's, so a difference between members may be their packings' doing. A lower path, or another reaction altogether, may exist. Plane-wave PAW DFT on slabs in the DFT code. Learned potentials proposed the structures, r²SCAN+rVV10 converged them, and any other method is a single point on those. Energies have no zero-point terms. The fastest of the searched reactions is taken for each member, by transition-state theory at 250 °C and 10 Pa, so its sort can change along the series. No rate can exceed the gas's collisions with a site. A star marks what is bound to the surface, and an amorphous face is one small patch, whose sites may not be typical. A product can fall back until its by-product leaves, or until a further step uses it up, which is assumed to take a second. An H atom that splits off an arriving molecule on a metal is assumed not to return. This method's transition states missed our check against measurements: r²SCAN+rVV10 put 18 of 19, mostly of small molecules on silicon and metals, lower against the gas than experiments do, and was off by 0.38 eV on average (76% of their mean size, or 3.7 decades in a rate at 250 °C), and rev-vdW-DF2 by 0.30 eV (59%). A second check judged r²SCAN+rVV10's mean errors by pass marks that we fixed beforehand. Its measurements are mostly of small molecules, and its desorptions mostly of weakly bound ones, near 200 K. The 55 free-energy barriers to desorption from metals were 22% off, mostly too high, which passes, but is no better than guessing one value for all (rev-vdW-DF2 was 30% off, mostly too low, and misses). Without Au and Ag r²SCAN+rVV10's error is 32%, which would miss. The 31 on bare oxides and graphite were 18% off, which passes (rev-vdW-DF2 was 29% off, and misses). The 20 prefactors of desorption were 1.5 decades off, mostly too high, which only just passes, but is no better than guessing one value for all. The 16 free-energy barriers to a first reaction on metals were 26% off, mostly too low, which misses (rev-vdW-DF2 was 26% off, mostly too low, and misses). The 14 free-energy barriers to a layer's decomposition on metals were 51% off, mostly too high, which misses, and is no better than guessing one value for all (rev-vdW-DF2 was 50% off, and misses). The worst was four times too high, in a perfect layer that left its fragments no free site, and 3 more layers gave no value. The 10 chances that a precursor reacts at a collision were 4.2 decades off, too high in 8, which misses, and is no better than guessing one value for all (rev-vdW-DF2 was 4.0 decades off, too high in 8, and misses). About half of those references are our estimates from the dose that saturates a face, whereas the calculation is for its best site. The 12 chances that H₂ or CH₄ reacts at a collision with a metal were 1.6 decades off, too high in 12, which passes (rev-vdW-DF2 was 1.0 decades off, too high in 10, and passes). The 43 full layers' densities were 27% off, which misses. On metals the outcome was right for 42 of 43 molecules that react on heating, and 18 of 27 that leave whole, which misses. Another 5 of its slowest cases hadn't ended. No rate was checked for a precursor of Mo, Ru or Hf, on a native oxide, or for any precursor on a layer. These are calculated steps on ideal slabs, and no forecast of whether or where a film grows, even where the methods agree. A rule that we built on such steps called 22 of 50 published cases of selective deposition rightly (44%), where always saying “no selectivity” gets 25."], "members": [{"member": "H₂ [hydrogen]", "note": "C₄H₁₂NOSi* + H₂ → C₄H₁₃NOSi + H*. Its top has no imaginary vibration among the atoms that were moved, so it's very flat, or needs more of the face to move. Where a top has no imaginary vibration, its softest one is taken as the reaction's. In r²SCAN+rVV10 its products lie 0.58 eV above that top, which can matter more to its rate. The layer is crowded, in that its weakest molecule gains 0.8 eV less than a lone one in r²SCAN+rVV10. Any one molecule's loss can relieve that, so a fast loss may only thin the layer.", "r²SCAN+rVV10": 1.66, "rev-vdW-DF2": 1.62, "optB88-vdW": 1.67, "HSE06-D3(BJ)": 1.51, "ωB97M-V": 1.68}, {"member": "H₂O [water]", "note": "C₄H₁₂NOSi* + H₂O → C₄H₁₃NOSi + OH*. Another proposed path, which might be lower, came to nothing in DFT. In r²SCAN+rVV10 its products lie 1.07 eV above that top, which can matter more to its rate. The layer is crowded, in that its weakest molecule gains 0.8 eV less than a lone one in r²SCAN+rVV10. Any one molecule's loss can relieve that, so a fast loss may only thin the layer.", "r²SCAN+rVV10": 0.03, "rev-vdW-DF2": 0.08, "optB88-vdW": 0.02, "HSE06-D3(BJ)": 0.11, "ωB97M-V": 0.13}], "agreement": {"margin": 0.03, "all methods": {"on_each_member's_sign": {"agree": 1, "disagree": 0, "too_close_to_tell": 1}, "on_each_pair's_order": {"agree": 1, "disagree": 0}}, "rev-vdW-DF2 against r²SCAN+rVV10": {"on_each_member's_sign": {"agree": 1, "disagree": 0, "too_close_to_tell": 1}, "on_each_pair's_order": {"agree": 1, "disagree": 0}, "mean_difference": 0.005, "mean_absolute_difference_as_percent_of_the_mean_size": 5.3, "mean_absolute_difference_in_changes_between_members_as_percent_of_their_mean_size": 5.5}, "optB88-vdW against r²SCAN+rVV10": {"on_each_member's_sign": {"agree": 1, "disagree": 0, "too_close_to_tell": 1}, "on_each_pair's_order": {"agree": 1, "disagree": 0}, "mean_difference": 0.0, "mean_absolute_difference_as_percent_of_the_mean_size": 1.2, "mean_absolute_difference_in_changes_between_members_as_percent_of_their_mean_size": 1.2}, "HSE06-D3(BJ) against r²SCAN+rVV10": {"on_each_member's_sign": {"agree": 1, "disagree": 0, "too_close_to_tell": 1}, "on_each_pair's_order": {"agree": 1, "disagree": 0}, "mean_difference": -0.035, "mean_absolute_difference_as_percent_of_the_mean_size": 13.6, "mean_absolute_difference_in_changes_between_members_as_percent_of_their_mean_size": 14.1}, "ωB97M-V against r²SCAN+rVV10": {"on_each_member's_sign": {"agree": 1, "disagree": 0, "too_close_to_tell": 1}, "on_each_pair's_order": {"agree": 1, "disagree": 0}, "mean_difference": 0.06, "mean_absolute_difference_as_percent_of_the_mean_size": 7.1, "mean_absolute_difference_in_changes_between_members_as_percent_of_their_mean_size": 4.9}}}, {"quantity": "the fastest reaction's barrier from the bound molecule, in eV", "methods_and_checks": ["Each member is the first loss from one small, full layer, of a molecule from its better-held half (or of the nearest pairs, for a disulfide). A molecule's going back as it came is left out of the losses by heat. Which sorts were searched depends on what lies near those molecules, such as a proton of the face's, so a difference between members may be their packings' doing. A lower path, or another reaction altogether, may exist. Plane-wave PAW DFT on slabs in the DFT code. Learned potentials proposed the structures, r²SCAN+rVV10 converged them, and any other method is a single point on those. Energies have no zero-point terms. The fastest of the searched reactions is taken for each member, by transition-state theory at 250 °C and 10 Pa, so its sort can change along the series. No rate can exceed the gas's collisions with a site. A star marks what is bound to the surface, and an amorphous face is one small patch, whose sites may not be typical. A product can fall back until its by-product leaves, or until a further step uses it up, which is assumed to take a second. An H atom that splits off an arriving molecule on a metal is assumed not to return. This method's transition states missed our check against measurements: r²SCAN+rVV10 put 18 of 19, mostly of small molecules on silicon and metals, lower against the gas than experiments do, and was off by 0.38 eV on average (76% of their mean size, or 3.7 decades in a rate at 250 °C), and rev-vdW-DF2 by 0.30 eV (59%). A second check judged r²SCAN+rVV10's mean errors by pass marks that we fixed beforehand. Its measurements are mostly of small molecules, and its desorptions mostly of weakly bound ones, near 200 K. The 55 free-energy barriers to desorption from metals were 22% off, mostly too high, which passes, but is no better than guessing one value for all (rev-vdW-DF2 was 30% off, mostly too low, and misses). Without Au and Ag r²SCAN+rVV10's error is 32%, which would miss. The 31 on bare oxides and graphite were 18% off, which passes (rev-vdW-DF2 was 29% off, and misses). The 20 prefactors of desorption were 1.5 decades off, mostly too high, which only just passes, but is no better than guessing one value for all. The 16 free-energy barriers to a first reaction on metals were 26% off, mostly too low, which misses (rev-vdW-DF2 was 26% off, mostly too low, and misses). The 14 free-energy barriers to a layer's decomposition on metals were 51% off, mostly too high, which misses, and is no better than guessing one value for all (rev-vdW-DF2 was 50% off, and misses). The worst was four times too high, in a perfect layer that left its fragments no free site, and 3 more layers gave no value. The 10 chances that a precursor reacts at a collision were 4.2 decades off, too high in 8, which misses, and is no better than guessing one value for all (rev-vdW-DF2 was 4.0 decades off, too high in 8, and misses). About half of those references are our estimates from the dose that saturates a face, whereas the calculation is for its best site. The 12 chances that H₂ or CH₄ reacts at a collision with a metal were 1.6 decades off, too high in 12, which passes (rev-vdW-DF2 was 1.0 decades off, too high in 10, and passes). The 43 full layers' densities were 27% off, which misses. On metals the outcome was right for 42 of 43 molecules that react on heating, and 18 of 27 that leave whole, which misses. Another 5 of its slowest cases hadn't ended. No rate was checked for a precursor of Mo, Ru or Hf, on a native oxide, or for any precursor on a layer. These are calculated steps on ideal slabs, and no forecast of whether or where a film grows, even where the methods agree. A rule that we built on such steps called 22 of 50 published cases of selective deposition rightly (44%), where always saying “no selectivity” gets 25."], "members": [{"member": "H₂ [hydrogen]", "note": "C₄H₁₂NOSi* + H₂ → C₄H₁₃NOSi + H*. Its top has no imaginary vibration among the atoms that were moved, so it's very flat, or needs more of the face to move. Where a top has no imaginary vibration, its softest one is taken as the reaction's. In r²SCAN+rVV10 its products lie 0.58 eV above that top, which can matter more to its rate. The layer is crowded, in that its weakest molecule gains 0.8 eV less than a lone one in r²SCAN+rVV10. Any one molecule's loss can relieve that, so a fast loss may only thin the layer.", "r²SCAN+rVV10": 1.69, "rev-vdW-DF2": 1.66, "optB88-vdW": 1.72, "HSE06-D3(BJ)": 1.56, "ωB97M-V": 1.73}, {"member": "H₂O [water]", "note": "C₄H₁₂NOSi* + H₂O → C₄H₁₃NOSi + OH*. Another proposed path, which might be lower, came to nothing in DFT. In r²SCAN+rVV10 its products lie 1.07 eV above that top, which can matter more to its rate. The layer is crowded, in that its weakest molecule gains 0.8 eV less than a lone one in r²SCAN+rVV10. Any one molecule's loss can relieve that, so a fast loss may only thin the layer.", "r²SCAN+rVV10": 0.79, "rev-vdW-DF2": 0.65, "optB88-vdW": 0.67, "HSE06-D3(BJ)": 0.76, "ωB97M-V": 0.91}], "agreement": {"margin": 0.03, "all methods": {"on_each_member's_sign": {"agree": 2, "disagree": 0}, "on_each_pair's_order": {"agree": 1, "disagree": 0}}, "rev-vdW-DF2 against r²SCAN+rVV10": {"on_each_member's_sign": {"agree": 2, "disagree": 0}, "on_each_pair's_order": {"agree": 1, "disagree": 0}, "mean_difference": -0.085, "mean_absolute_difference_as_percent_of_the_mean_size": 6.9, "mean_absolute_difference_in_changes_between_members_as_percent_of_their_mean_size": 12.2}, "optB88-vdW against r²SCAN+rVV10": {"on_each_member's_sign": {"agree": 2, "disagree": 0}, "on_each_pair's_order": {"agree": 1, "disagree": 0}, "mean_difference": -0.045, "mean_absolute_difference_as_percent_of_the_mean_size": 6.0, "mean_absolute_difference_in_changes_between_members_as_percent_of_their_mean_size": 16.7}, "HSE06-D3(BJ) against r²SCAN+rVV10": {"on_each_member's_sign": {"agree": 2, "disagree": 0}, "on_each_pair's_order": {"agree": 1, "disagree": 0}, "mean_difference": -0.08, "mean_absolute_difference_as_percent_of_the_mean_size": 6.5, "mean_absolute_difference_in_changes_between_members_as_percent_of_their_mean_size": 11.1}, "ωB97M-V against r²SCAN+rVV10": {"on_each_member's_sign": {"agree": 2, "disagree": 0}, "on_each_pair's_order": {"agree": 1, "disagree": 0}, "mean_difference": 0.08, "mean_absolute_difference_as_percent_of_the_mean_size": 6.5, "mean_absolute_difference_in_changes_between_members_as_percent_of_their_mean_size": 8.9}}}, {"quantity": "the fastest reaction's effective free-energy barrier G at 250 °C and 10 Pa, in eV, such that its rate for a site is (kT/h) exp(−G/kT)", "methods_and_checks": ["Each member is the first loss from one small, full layer, of a molecule from its better-held half (or of the nearest pairs, for a disulfide). A molecule's going back as it came is left out of the losses by heat. Which sorts were searched depends on what lies near those molecules, such as a proton of the face's, so a difference between members may be their packings' doing. A lower path, or another reaction altogether, may exist. Plane-wave PAW DFT on slabs in the DFT code. Learned potentials proposed the structures, r²SCAN+rVV10 converged them, and any other method is a single point on those. Energies have no zero-point terms. The fastest of the searched reactions is taken for each member, by transition-state theory at 250 °C and 10 Pa, so its sort can change along the series. No rate can exceed the gas's collisions with a site. A star marks what is bound to the surface, and an amorphous face is one small patch, whose sites may not be typical. A product can fall back until its by-product leaves, or until a further step uses it up, which is assumed to take a second. An H atom that splits off an arriving molecule on a metal is assumed not to return. This method's transition states missed our check against measurements: r²SCAN+rVV10 put 18 of 19, mostly of small molecules on silicon and metals, lower against the gas than experiments do, and was off by 0.38 eV on average (76% of their mean size, or 3.7 decades in a rate at 250 °C), and rev-vdW-DF2 by 0.30 eV (59%). A second check judged r²SCAN+rVV10's mean errors by pass marks that we fixed beforehand. Its measurements are mostly of small molecules, and its desorptions mostly of weakly bound ones, near 200 K. The 55 free-energy barriers to desorption from metals were 22% off, mostly too high, which passes, but is no better than guessing one value for all (rev-vdW-DF2 was 30% off, mostly too low, and misses). Without Au and Ag r²SCAN+rVV10's error is 32%, which would miss. The 31 on bare oxides and graphite were 18% off, which passes (rev-vdW-DF2 was 29% off, and misses). The 20 prefactors of desorption were 1.5 decades off, mostly too high, which only just passes, but is no better than guessing one value for all. The 16 free-energy barriers to a first reaction on metals were 26% off, mostly too low, which misses (rev-vdW-DF2 was 26% off, mostly too low, and misses). The 14 free-energy barriers to a layer's decomposition on metals were 51% off, mostly too high, which misses, and is no better than guessing one value for all (rev-vdW-DF2 was 50% off, and misses). The worst was four times too high, in a perfect layer that left its fragments no free site, and 3 more layers gave no value. The 10 chances that a precursor reacts at a collision were 4.2 decades off, too high in 8, which misses, and is no better than guessing one value for all (rev-vdW-DF2 was 4.0 decades off, too high in 8, and misses). About half of those references are our estimates from the dose that saturates a face, whereas the calculation is for its best site. The 12 chances that H₂ or CH₄ reacts at a collision with a metal were 1.6 decades off, too high in 12, which passes (rev-vdW-DF2 was 1.0 decades off, too high in 10, and passes). The 43 full layers' densities were 27% off, which misses. On metals the outcome was right for 42 of 43 molecules that react on heating, and 18 of 27 that leave whole, which misses. Another 5 of its slowest cases hadn't ended. No rate was checked for a precursor of Mo, Ru or Hf, on a native oxide, or for any precursor on a layer. These are calculated steps on ideal slabs, and no forecast of whether or where a film grows, even where the methods agree. A rule that we built on such steps called 22 of 50 published cases of selective deposition rightly (44%), where always saying “no selectivity” gets 25."], "members": [{"member": "H₂ [hydrogen]", "note": "C₄H₁₂NOSi* + H₂ → C₄H₁₃NOSi + H*. Its top has no imaginary vibration among the atoms that were moved, so it's very flat, or needs more of the face to move. Where a top has no imaginary vibration, its softest one is taken as the reaction's. In r²SCAN+rVV10 its products lie 0.58 eV above that top, which can matter more to its rate. In r²SCAN+rVV10 that rate is 10^-15.2 s⁻¹. The layer is crowded, in that its weakest molecule gains 0.8 eV less than a lone one in r²SCAN+rVV10. Any one molecule's loss can relieve that, so a fast loss may only thin the layer.", "r²SCAN+rVV10": 2.93, "rev-vdW-DF2": 2.89, "optB88-vdW": 2.96, "HSE06-D3(BJ)": 2.78, "ωB97M-V": 2.95}, {"member": "H₂O [water]", "note": "C₄H₁₂NOSi* + H₂O → C₄H₁₃NOSi + OH*. Another proposed path, which might be lower, came to nothing in DFT. In r²SCAN+rVV10 its products lie 1.07 eV above that top, which can matter more to its rate. In r²SCAN+rVV10 that rate is 10^-3.1 s⁻¹. The layer is crowded, in that its weakest molecule gains 0.8 eV less than a lone one in r²SCAN+rVV10. Any one molecule's loss can relieve that, so a fast loss may only thin the layer.", "r²SCAN+rVV10": 1.68, "rev-vdW-DF2": 1.59, "optB88-vdW": 2.03, "HSE06-D3(BJ)": 1.9, "ωB97M-V": 1.94}], "agreement": {"margin": 0.05, "all methods": {"on_each_member's_sign": {"agree": 2, "disagree": 0}, "on_each_pair's_order": {"agree": 1, "disagree": 0}}, "rev-vdW-DF2 against r²SCAN+rVV10": {"on_each_member's_sign": {"agree": 2, "disagree": 0}, "on_each_pair's_order": {"agree": 1, "disagree": 0}, "mean_difference": -0.065, "mean_absolute_difference_as_percent_of_the_mean_size": 2.8, "mean_absolute_difference_in_changes_between_members_as_percent_of_their_mean_size": 4.0}, "optB88-vdW against r²SCAN+rVV10": {"on_each_member's_sign": {"agree": 2, "disagree": 0}, "on_each_pair's_order": {"agree": 1, "disagree": 0}, "mean_difference": 0.19, "mean_absolute_difference_as_percent_of_the_mean_size": 8.2, "mean_absolute_difference_in_changes_between_members_as_percent_of_their_mean_size": 25.6}, "HSE06-D3(BJ) against r²SCAN+rVV10": {"on_each_member's_sign": {"agree": 2, "disagree": 0}, "on_each_pair's_order": {"agree": 1, "disagree": 0}, "mean_difference": 0.035, "mean_absolute_difference_as_percent_of_the_mean_size": 8.0, "mean_absolute_difference_in_changes_between_members_as_percent_of_their_mean_size": 29.6}, "ωB97M-V against r²SCAN+rVV10": {"on_each_member's_sign": {"agree": 2, "disagree": 0}, "on_each_pair's_order": {"agree": 1, "disagree": 0}, "mean_difference": 0.14, "mean_absolute_difference_as_percent_of_the_mean_size": 6.1, "mean_absolute_difference_in_changes_between_members_as_percent_of_their_mean_size": 19.2}}}]}